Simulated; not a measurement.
{"formula": "Ca2AgGaF8", "space_group": "Cmmm", "property": "electric field gradients and quadrupole couplings", "method": {"name": "r²SCAN", "program": "dft", "known_error": "In our tests on 74 crystals, 83 quadrupole couplings of various elements lay typically 10% from the measured ones, and within 25% four times in five, though small ones can be far off."}, "notes": ["The gradients are for atoms at rest. Vzz is the tensor's principal value of largest size. A coupling is the size of eQVzz/h, for the isotope's tabulated quadrupole moment Q (Stone, IAEA, INDC(NDS)-0833, 2021). A site's number counts its element's sites in the structure's order.", "The remaining notes are on the crystal's structure and ground state.", "r²SCAN puts Cu's and Ag's filled d levels too high, so such a compound's gap is typically 1 to 2 eV too narrow, and can close."], "caution": "Some of these results are doubtful; see the notes after them.", "values": {"sites": {"Ag": {"Vzz_1e21_V_per_m2": 12.3, "asymmetry": 0.97}, "Ca": {"Vzz_1e21_V_per_m2": 2.42, "asymmetry": 0.68, "isotope": "43Ca", "quadrupole_coupling_size_MHz": 2.39, "highest_NQR_line_MHz": 0.486}, "Ga": {"Vzz_1e21_V_per_m2": 3.22, "asymmetry": 0.12, "Vzz_axis": "along a (towards a neighbouring F)", "isotope": "69Ga", "quadrupole_coupling_size_MHz": 13.3, "highest_NQR_line_MHz": 6.67}, "F1": {"Vzz_1e21_V_per_m2": 3.17, "asymmetry": 0.65}, "F2": {"Vzz_1e21_V_per_m2": 8.64, "asymmetry": 0.48}, "F3": {"Vzz_1e21_V_per_m2": 9.11, "asymmetry": 0.23}}}, "structure": {"cell": {"a": 6.958, "b": 7.041, "c": 7.173}, "sites": [["Ag", "2a", 0, 0, 0], ["Ca", "4l", 0, 0.5, 0.2543], ["Ga", "2d", 0, 0, 0.5], ["F", "4g", 0.3158, 0, 0], ["F", "4h", 0.2787, 0, 0.5], ["F", "8n", 0, 0.1866, 0.3117]], "relaxed_in": "r²SCAN", "starting_structure": "a calculated one from the Alexandria database"}, "ground_state": {"method": "r²SCAN", "program": "dft", "energy_above_hull_meV_per_atom": 51, "magnetic_order": "none"}, "notes_on_the_results": {"notes": ["By Löwdin's projections, Ga's p orbital along the axis of Vzz holds 0.37 electrons, and the two across it 0.37 each on average. These counts move charge from anions to cations, so they compare only between sites with like neighbours, and to about 0.03 electron. In our tests an imbalance of under 0.2 electron followed the gradient poorly.", "Where the asymmetry is near 1, Vzz's sign and axis say little."]}, "run_times": {"this_property": ["r²SCAN single point with electric field gradients (12 atoms, 216 k-points): 11 s on 4 vCPUs (AMD EPYC).", "r²SCAN single point (12 atoms, 216 k-points): 16 s on 4 vCPUs (AMD EPYC).", "Together these used 1.8 vCPU-minutes."]}}